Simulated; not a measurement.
{"formula": "FeSn2(BO3)2", "space_group": "C2/m", "property": "band gap", "method": {"name": "HSE06, without phonons or spin–orbit coupling, but for the values that name the coupling", "program": "dft", "known_error": "In our tests on 44 magnetic insulators of 3d metals, HSE06 missed the measured gap, mostly an edge of absorption, by 0.7 eV on average, and was usually too wide."}, "notes": ["Those differ slightly, which adds to the error of any difference between the runs, and can by itself fail a check.", "Whether the gap is direct is judged in the zone of the magnetic cell, which is twice as large as the crystal's primitive cell and folds its bands.", "That is with the moments along c, and is only an estimate, since a magnet's band edges may be other states in the two methods.", "The remaining notes are on the crystal's structure and ground state.", "r²SCAN+U+rVV10 can choose the wrong magnetic order, or give one to a crystal that really has none."], "caution": "The crystal's structure or ground state is in some doubt; see the notes after the results.", "values": {"band_gap_eV": 1.9, "gap_type": "indirect", "least_direct_gap_eV": 1.96, "band_gap_with_spin_orbit_eV": 1.89, "sizes_of_the_largest_moments_within_atomic_spheres_μB": {"Fe": 3.46}}, "structure": {"cell": {"a": 8.021, "b": 5.64, "c": 6.283, "beta": 96.93}, "sites": [["Fe", "2a", 0, 0, 0], ["Sn", "4i", 0.2901, 0, 0.6714], ["B", "4i", 0.3982, 0, 0.1517], ["O", "4i", 0.2568, 0, 0.0064], ["O", "8j", -0.0192, 0.2938, 0.2241]], "relaxed_in": "r²SCAN+U+rVV10 (U = 2.5 eV on Fe)", "starting_structure": "a calculated one from the Open Quantum Materials Database"}, "ground_state": {"method": "r²SCAN+U+rVV10", "program": "dft", "energy_above_hull_meV_per_atom": 152, "band_gap_eV": 1.5, "band_gap_with_spin_orbit_eV": 1.49, "magnetic_order": "antiferromagnetic"}, "notes_on_the_results": {"notes": ["The gap with spin–orbit coupling is HSE06's, less the 0.01 eV that the coupling takes from the gap in r²SCAN+U+rVV10 on this structure.", "The remaining notes are on the crystal's structure and ground state.", "The crystal's relaxation moved far from the starting structure."]}, "run_times": {"this_property": ["HSE06 single point with band energies (22 atoms, 40 k-points, bands at 6 k-points, spin-polarised): 2.3 min on 16 vCPUs (AMD EPYC).", "PBEsol+U single point, 2 runs (22 atoms, 12 k-points, spin-polarised): 16 to 19 s each on 4 vCPUs (AMD EPYC).", "PBEsol+U search for the lowest filling of the orbitals (22 atoms, 12 k-points, spin-polarised, light settings): 27 s on 4 vCPUs (AMD EPYC).", "HSE06 single point with band energies (22 atoms, 40 k-points, bands at 6 k-points, spin-polarised): 14 min on 16 vCPUs (AMD EPYC).", "Together these used 4.3 vCPU-hours."]}}